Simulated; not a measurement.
{"formula": "Y4ZnSe2", "space_group": "C2/m", "property": "plasma frequency and Fermi velocity", "method": {"name": "r²SCAN+rVV10", "program": "The DFT code and BoltzTraP2 26.3.1", "known_error": "In our tests on 28 metals, its plasma frequencies missed the measured ones by 13% in the median and were mostly too high, most of all in the magnets Fe and FeSn, at 1.7 and 2.6 times the measured."}, "notes": ["BoltzTraP2 interpolated the bands from 827 irreducible k-points. The sums over the Fermi surface are at 300 K, without spin–orbit coupling. The plasma frequency is Drude's, unscreened. All electrons are taken to have one mean free path λ, which isn't calculated. Correlations that make electrons heavier are left out."], "structure": {"cell": {"a": 14.732, "b": 3.97, "c": 6.991, "beta": 117.67}, "sites": [["Y", "4i", 0.1157, 0, 0.766], ["Y", "4i", 0.3783, 0, 0.6878], ["Zn", "2a", 0, 0, 0], ["Se", "4i", 0.2448, 0, 0.2345]], "relaxed_in": "r²SCAN+rVV10", "starting_structure": "a calculated one from the Alexandria database"}, "values": {"plasma_frequency_eV": 2.79, "rms_fermi_velocity_1e5_m_per_s": 3.56, "resistivity_times_mean_free_path_1e-16_ohm_m2": 24.4, "lowest_plasma_frequency_eV": 2.22, "highest_plasma_frequency_eV": 3.18, "resistivity_times_mean_free_path_along_best_axis_1e-16_ohm_m2": 19.8, "resistivity_times_mean_free_path_along_worst_axis_1e-16_ohm_m2": 35.3}, "ground_state": {"method": "r²SCAN+rVV10", "program": "dft", "energy_above_hull_meV_per_atom": 106, "magnetic_order": "none"}, "notes_on_the_results": {"notes": ["The plasma frequency is 3.18 eV at 7° from the normal to the bc plane, 2.89 along b and 2.22 at 7° from c, with a root mean square of 2.79. On their own k-mesh, these sums have 0.61 states per eV and atom at the Fermi level.", "The resistivity times λ is 19.8 × 10⁻¹⁶ Ω m² at 14° from the normal to the bc plane, 22.7 along b and 35.3 at 14° from c, with a harmonic mean of 24.4."]}, "run_times": {"this_property": ["r²SCAN+rVV10 single point with band energies, 5 runs (7 atoms, 240 k-points): from 11 s (bands at 320 k-points) to 24 s (bands at 827 k-points) on 16 vCPUs (Intel Xeon), summing to 81 s.", "BoltzTraP2, band interpolation and Boltzmann transport, 3 runs (7 atoms, 5 bands): from 3 s (121 irreducible k-points) to 4 s (827 irreducible k-points) on 4 vCPUs (AMD EPYC), summing to 10 s.", "Together these used 22 vCPU-minutes."]}}